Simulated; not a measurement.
{"material": "amorphous Ag₂₄As₂₄Se₅₂", "family": "selector and phase-change alloys", "design": {"base": "Se", "second": "As", "second_percent": 24, "third": "Ag", "third_percent": 24, "fourth": null, "fourth_percent": 0}, "nominal_atomic_percent": {"Ag": 24.0, "As": 24.0, "Se": 52.0}, "method": "One cell of this glass, which learned potentials quenched from the melt and DFT then relaxed. One cell's values scatter about the glass's. The melts were cooled under a load, which was chosen to bring six trial glasses near their measured densities. So fast a quench leaves more disorder than a real glass has, and the composition may really crystallise or unmix. VASP then calculated the cells in r²SCAN+rVV10 at one k-point, without spin. A cell counts as relaxed if no force is over 0.15 eV/Å. A learned potential proposes how the ions follow a strain or a field, and directions in which it slides are pinned. That can leave one cell's modulus a fifth too high. The moduli are Voigt's averages, an upper bound. Neighbours are counted within 0.4 Å of the sum of their covalent radii but not across four-membered rings, and their means are over the atoms. The mean bond length averages each kind of bond's median. The formation energy is from the elements' crystals and molecules, whose runs had their own cutoff and k-meshes, with no correction. The electrons' responses are plain r²SCAN's. The spectrum is of independent electrons on a finer mesh, with the empty bands raised by HSE06's shift. Tauc's line is fitted where α is 100,000 to 400,000 per cm. The index is at 1550 nm, from that spectrum alone. The index leaves out the defects' absorption, below the Tauc gap or under 0.25 eV in r²SCAN. A nearly gapless cell's index can be a fifth from the others'.", "check_against_measurements": {"summary": "Against measurements on chalcogenide films and glasses, this method's mean error, and its root-mean-square error in a change, were: density 3% low and 4% (32 cases, and 1 with no value); Young's modulus 14% low and 20% (32 cases); index 7% high and 11% (18 cases); dielectric constant κ 4% high and 24% (8 cases, and 2 with no value); Tauc gap 22% low and 29% (27 cases). Over amorphous materials of all sorts, they were 1% high and 2% for 50 bond lengths, and 1% high and 13% for 53 coordination numbers. Between like materials the Tauc gap did no better than predicting no change. There were too few cases to judge dielectric constant κ. No formation energy or thermal conductivity was compared.", "properties": {"density": {"bar": "met", "least_change_taken_as_resolved": "10%"}, "Young's modulus": {"bar": "missed, with an error in a change of 20%, against a bar of 13% and 44% for predicting no change", "least_change_taken_as_resolved": "22%"}, "refractive index": {"bar": "missed, with an error in a change of 11%, against a bar of 3.5% and 22% for predicting no change", "least_change_taken_as_resolved": "13%"}, "mean bond length": {"bar": "missed, with an error in a change of 2.7% among films, against a bar of 2% and 22% for predicting no change", "least_change_taken_as_resolved": "4%"}, "mean coordination number": {"bar": "missed, with an error in a change of 13% (15% among films), against a bar of 10% and 69% for predicting no change", "least_change_taken_as_resolved": "17%"}}, "failed": {"Tauc gap, between like materials": "an error in a change of 29%, against a bar of 9% and 24% for predicting no change"}}, "atoms_in_the_cell": {"Ag": 24, "As": 24, "Se": 52}, "density_g_per_cm3": 5.753, "youngs_modulus_gpa": 27.096, "mean_coordination": 3.76, "mean_bond_length_angstrom": 2.622, "formation_energy_ev_per_atom": -0.034, "refractive_index": 3.843, "tauc_gap_ev": 0.748, "bulk_modulus_gpa": 29.346, "shear_modulus_gpa": 10.064, "hse06_gap_between_levels_at_gamma_ev": 0.297, "failures": ["It gave no response to a field. Its gap in r²SCAN is under 0.25 eV, which is too narrow for a finite field."], "structure_from_the_learned_potential": {"cubic_cell_side_angstrom": 13.371, "positions_angstrom": {"Ag": [[12.27, 0.282, 7.321], [13.219, 6.56, 9.033], [9.584, 0.413, 1.481], [12.976, 0.577, 2.353], [2.282, 10.797, 8.809], [10.499, 9.466, 1.494], [6.493, 2.745, 7.48], [8.081, 12.802, 3.812], [3.274, 3.866, 0.012], [0.499, 4.001, 12.504], [2.071, 1.222, 12.654], [4.649, 4.596, 3.966], [10.849, 3.371, 2.066], [4.7, 0.08, 12.834], [1.005, 8.656, 7.289], [11.154, 9.561, 9.241], [4.886, 11.998, 2.925], [8.554, 6.371, 9.053], [8.24, 4.722, 2.707], [13.008, 2.993, 6.147], [11.462, 12.24, 10.03], [2.808, 8.119, 3.083], [10.023, 2.527, 8.127], [11.07, 7.61, 12.757]], "As": [[11.142, 4.801, 6.031], [12.457, 11.252, 5.34], [9.349, 11.429, 5.614], [0.298, 2.853, 10.083], [4.084, 0.181, 6.985], [8.174, 8.704, 12.696], [1.039, 10.249, 2.824], [1.93, 1.197, 4.395], [6.16, 2.16, 1.42], [7.635, 0.385, 10.883], [9.114, 3.892, 12.559], [0.428, 9.123, 11.06], [3.945, 2.991, 10.195], [6.53, 8.566, 2.486], [10.366, 8.711, 6.378], [3.289, 10.968, 13.15], [1.0, 7.595, 12.932], [6.33, 11.135, 7.926], [0.987, 4.955, 3.058], [6.514, 3.926, 12.279], [6.012, 7.264, 12.585], [4.598, 5.88, 8.022], [9.76, 7.901, 3.996], [9.156, 13.288, 7.228]], "Se": [[12.095, 11.744, 12.511], [1.984, 8.015, 9.643], [4.306, 0.676, 4.623], [8.144, 10.289, 2.473], [4.319, 6.598, 5.745], [2.789, 4.865, 11.115], [2.03, 3.6, 4.833], [6.942, 0.416, 6.383], [12.89, 0.545, 13.135], [9.074, 3.801, 6.139], [10.501, 2.016, 12.923], [12.982, 11.04, 8.132], [1.482, 11.357, 4.936], [0.678, 4.175, 8.197], [3.929, 3.52, 7.812], [11.812, 1.436, 9.603], [9.501, 8.236, 10.741], [12.786, 7.962, 1.289], [6.433, 5.812, 10.732], [10.925, 6.694, 7.667], [8.889, 12.125, 9.332], [12.206, 11.309, 2.756], [4.052, 11.124, 6.952], [10.182, 4.575, 10.482], [5.087, 9.391, 10.741], [12.519, 8.82, 5.286], [0.122, 3.257, 1.591], [6.192, 8.853, 8.75], [9.894, 11.65, 13.318], [5.372, 13.231, 10.371], [6.848, 5.456, 7.269], [3.742, 1.726, 1.364], [1.631, 11.241, 11.405], [2.207, 1.259, 10.006], [4.866, 9.579, 3.82], [11.165, 5.942, 3.918], [6.741, 10.528, 12.024], [3.075, 8.608, 0.323], [7.444, 10.035, 6.106], [12.128, 5.651, 11.302], [1.629, 0.738, 6.765], [7.799, 2.502, 9.816], [3.022, 5.631, 2.024], [7.552, 6.979, 4.151], [2.011, 7.083, 5.447], [6.187, 5.408, 0.777], [2.277, 12.015, 1.703], [6.792, 13.223, 1.485], [11.982, 1.052, 4.764], [6.609, 2.945, 3.616], [9.848, 1.638, 3.829], [9.754, 5.53, 0.733]]}}, "structure_relaxed_by_dft": {"cubic_cell_side_angstrom": 13.484, "positions_angstrom": {"Ag": [[12.272, 0.221, 7.413], [13.272, 6.616, 8.997], [10.006, 13.239, 2.024], [13.031, 0.633, 2.191], [1.867, 10.956, 8.554], [10.34, 9.812, 0.868], [6.719, 3.17, 7.619], [7.191, 0.454, 4.423], [3.405, 3.753, 13.451], [0.57, 3.997, 12.746], [2.087, 1.179, 12.784], [4.581, 4.356, 4.056], [10.845, 3.413, 2.432], [4.719, 0.031, 12.825], [0.857, 8.626, 7.145], [11.702, 9.376, 9.978], [4.845, 12.019, 2.848], [8.776, 6.105, 9.409], [8.277, 4.88, 2.499], [13.052, 2.906, 6.397], [11.612, 12.206, 10.093], [3.068, 8.018, 3.019], [10.358, 2.412, 8.333], [11.205, 7.878, 12.428]], "As": [[11.234, 4.761, 6.175], [12.527, 11.296, 5.097], [8.716, 12.029, 5.333], [0.449, 2.898, 10.235], [4.045, 0.263, 7.085], [8.295, 8.676, 12.823], [1.102, 10.302, 2.688], [1.85, 1.101, 4.412], [6.384, 1.996, 1.297], [7.755, 0.393, 11.014], [9.159, 4.257, 12.751], [0.61, 9.144, 11.038], [4.071, 3.068, 10.32], [6.837, 8.756, 2.544], [10.48, 8.658, 6.028], [3.351, 11.05, 13.151], [1.006, 7.647, 12.994], [6.32, 11.234, 8.112], [1.014, 4.963, 3.116], [6.673, 3.981, 12.292], [6.047, 7.301, 12.801], [4.615, 6.001, 8.056], [9.872, 7.699, 3.791], [9.301, 0.003, 7.413]], "Se": [[12.302, 12.05, 12.641], [2.023, 8.09, 9.449], [4.244, 0.611, 4.649], [8.676, 10.275, 3.019], [4.317, 6.56, 5.726], [2.815, 4.897, 11.236], [1.944, 3.56, 4.879], [6.968, 0.669, 6.977], [12.98, 0.842, 13.062], [9.239, 3.626, 6.387], [9.58, 2.267, 0.349], [12.78, 11.001, 8.052], [1.47, 11.363, 4.885], [0.746, 4.203, 8.271], [4.104, 3.594, 7.879], [12.156, 1.344, 9.787], [9.332, 8.457, 10.634], [12.771, 8.329, 0.988], [6.418, 5.919, 10.851], [10.934, 6.858, 7.581], [8.98, 12.225, 9.445], [12.399, 11.504, 2.523], [4.011, 11.325, 7.139], [10.505, 4.443, 10.667], [5.196, 9.47, 10.964], [12.667, 8.832, 5.023], [13.471, 3.249, 1.688], [6.194, 8.955, 8.898], [10.0, 12.176, 13.203], [5.5, 13.459, 10.421], [6.923, 5.759, 7.406], [3.889, 1.584, 1.289], [1.7, 11.308, 11.404], [2.363, 1.312, 10.095], [5.019, 9.598, 3.771], [11.281, 5.63, 3.965], [6.856, 10.588, 12.26], [3.074, 8.65, 0.282], [7.419, 10.231, 6.202], [12.383, 5.726, 11.393], [1.587, 0.715, 6.831], [8.032, 2.54, 9.951], [3.054, 5.495, 2.007], [7.607, 6.983, 4.141], [2.013, 7.0, 5.354], [6.112, 5.334, 0.788], [2.34, 12.072, 1.615], [7.018, 13.216, 1.875], [12.256, 0.955, 4.861], [6.74, 2.988, 3.501], [10.037, 1.258, 4.055], [9.846, 5.987, 0.657]]}}, "run_times": ["melt and quench on the learned potential PET-MAD-S 1.6 (with VASP's single points, to correct its pressure), 6 runs (100 atoms): 2,736 to 6,754 s each on 4 vCPUs (AMD EPYC, Intel Xeon).", "r²SCAN+rVV10 relaxation in VASP, 6 runs (100 atoms): 852 to 2,323 s each on 16 vCPUs (AMD EPYC).", "a step, with no result, 4 runs: 130 to 178 s each on 16 vCPUs (AMD EPYC).", "r²SCAN+rVV10 elastic constants in VASP, 6 runs (100 atoms): 1,425 to 4,465 s each on 16 vCPUs (AMD EPYC).", "HSE06 levels in VASP, 4 runs (100 atoms): 399 to 443 s each on 16 vCPUs (AMD EPYC).", "r²SCAN optical spectrum in VASP, 4 runs (100 atoms): 814 to 999 s each on 16 vCPUs (AMD EPYC)."]}